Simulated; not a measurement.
{"formula": "V6O13", "space_group": "C2/m", "property": "the elastic constants, and the bulk, shear and Young's moduli", "method": {"name": "small strains, starting from the crystal as relaxed in optB86b-vdW", "program": "VASP 6.6.1", "run_in": "optB86b-vdW", "as_run": ["VASP strained the relaxed crystal, in optB86b-vdW."], "in_general": "The cell is strained slightly along each independent direction, its atoms are relaxed, and the elastic constants are read from the stresses, in the ground state's own method and magnetic order. The moduli are Hill's means for a dense polycrystal at 0 K. They say how a perfect crystal gives at first, and nothing of when it yields or breaks. Our DFT code, VASP or ABINIT gives the forces and stresses, and our own scripts fit the constants to them. Outside our DFT code they also relax the atoms, and they correct VASP's stress for its cutoff.", "caveats": ["The ground state's runs didn't search the filling of the open d or f shell, so a state of lower energy, perhaps with a gap, may have been missed."]}, "notes": ["VASP strained the relaxed crystal, in optB86b-vdW."], "values": {"bulk_modulus_in_GPa": null, "shear_modulus_in_GPa": null, "Young's_modulus_in_GPa": null}, "structure": {"cell": {"a": 11.861, "b": 3.673, "c": 10.121, "beta": 100.73}, "sites": [["V", "4i", 0.0887, 0, 0.6363], ["V", "4i", 0.1473, 0, -0.0028], ["V", "4i", 0.2098, 0, 0.3627], ["O", "2a", 0, 0, 0], ["O", "4i", 0.0644, 0, 0.4082], ["O", "4i", 0.1145, 0, 0.8041], ["O", "4i", 0.1772, 0, 0.1974], ["O", "4i", 0.2539, 0, 0.5949], ["O", "4i", 0.3209, 0, 0.9992], ["O", "4i", 0.3799, 0, 0.3866]], "relaxed_in": "optB86b-vdW", "starting_structure": "a measured one from the Crystallography Open Database"}, "notes_on_the_results": {"notes": ["Stiffness: no result. A strained cell's calculation didn't finish."]}, "run_times": {"this_calculation": ["The learned potential PET-OMat, finite-difference Hessian to precondition DFT's relaxation, 6 runs (38 atoms): 17 to 21 s each on 4 vCPUs (AMD EPYC), summing to 1.9 min.", "VASP, optB86b-vdW relaxation in a fixed cell for the elastic constants, unfinished (38 atoms, 12×12×12 k-mesh, spin-polarised): 2.8 h on 32 vCPUs (Intel Xeon).", "Together these used 90 vCPU-hours."]}}